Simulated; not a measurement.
{"formula": "Li2Fe4O3F8", "space_group": "P-1", "property": "effective masses", "method": {"name": "r²SCAN+U without spin–orbit coupling or phonons, as the bare bands' conductivity masses, averaged over each edge's carriers at 300 K", "program": "The DFT code and BoltzTraP2 26.3.1"}, "notes": ["A carrier's mass is the harmonic mean over directions.", "The distance to the next band is the least at one k-point, among the states within 0.1 eV of the edge.", "The moments are held in their order, which a real crystal may have lost at 300 K. Another order, even of nearly the same energy, can halve or double a heavy mass.", "Values are capped at 50 mₑ. A heavier mass is only rough, and the interpolation's noise can make it far too light.", "These masses can depend strongly on the U, and with the same U two codes differed by a quarter in one of our tests. Real carriers in such a crystal may hop as small polarons, which are left out.", "The remaining notes are on the crystal's structure and ground state.", "In our tests on five chlorides and bromides, the gap in r²SCAN with a U was up to 1.5 eV too narrow. We have tested no fluoride, whose gap may be several eV too narrow.", "r²SCAN+U can choose the wrong magnetic order, or give one to a crystal that really has none."], "caution": "Some of these results are doubtful; see the notes after them.", "values": {"electron_mass_mₑ": "over 50", "electron_masses_by_direction_mₑ": {"at 2° from c": 31, "at 14° from the normal to the bc plane": "over 50", "normal to the ac plane": "over 50"}, "electron_density_of_states_mass_mₑ": 21, "effective_density_of_conduction_states_at_300_K_per_cm3": 2.4e+21, "distance_to_the_next_conduction_band_of_its_spin_eV": 0.06, "hole_mass_mₑ": 3.6, "hole_masses_by_direction_mₑ": {"at 4° from b": 1.4, "at 12° from a": 12, "normal to the ab plane": "over 50"}, "hole_density_of_states_mass_mₑ": 10, "effective_density_of_valence_states_at_300_K_per_cm3": 7.9e+20, "distance_to_the_next_valence_band_of_its_spin_eV": 0.12}, "structure": {"cell": {"a": 4.999, "b": 6.571, "c": 6.703, "alpha": 108.43, "beta": 105.02, "gamma": 97.42}, "sites": [["Li", "2i", 0.3266, 0.8278, 0.6069], ["Fe", "2i", 0.0845, 0.7537, 0.0284], ["Fe", "2i", 0.3559, 0.3841, 0.7564], ["O", "1a", 0, 0, 0], ["O", "2i", 0.2629, 0.4673, 0.05], ["F", "2i", 0.0469, 0.7954, 0.3398], ["F", "2i", 0.1987, 0.6459, 0.7468], ["F", "2i", 0.3835, 0.2868, 0.4723], ["F", "2i", 0.491, 0.1188, 0.7992]], "relaxed_in": "r²SCAN+U (U = 2.5 eV on Fe)", "starting_structure": "a calculated one from the Alexandria database"}, "ground_state": {"method": "r²SCAN+U", "program": "dft", "energy_above_hull_meV_per_atom": 52, "magnetic_order": "antiferromagnetic"}, "notes_on_the_results": {"notes": ["Electrons: 31.4 mₑ at 2° from c, 240 at 14° from the normal to the bc plane and 58000 normal to the ac plane, with a harmonic mean of 83. Their density-of-states mass, with all bands and valleys, is 21.1 mₑ. At the edge's own wavevector, the next band of its spin lies 0.13 eV higher. Among the states within 0.1 eV of the edge, that vertical distance falls to about 0.06 eV.", "Holes: 1.35 mₑ at 4° from b, 12.5 at 12° from a and 490 normal to the ab plane, with a harmonic mean of 3.64. Their density-of-states mass, with all bands and valleys, is 9.97 mₑ. At the edge's own wavevector, the next band of its spin lies 0.27 eV lower. Among the states within 0.1 eV of the edge, that vertical distance falls to about 0.12 eV.", "The magnetic cell is twice as large as the crystal's primitive cell. That folds the bands, so the next band can be the same one, brought from another wavevector.", "A check of the slopes at some points suggests that the interpolation makes the holes about 7% too light."], "on_the_method": {"known_error": "We have no test on magnets or on bands as narrow as its electrons' and holes', whose masses depend strongly on the functional and the U, and whose real carriers often hop as small polarons."}}, "run_times": {"this_property": ["r²SCAN+U single point with band energies, 6 runs (34 atoms, 120 k-points, spin-polarised): from 52 s (bands at 1 k-point) to 3.4 min (bands at 320 k-points) on 16 vCPUs (Intel Xeon), summing to 12 min.", "BoltzTraP2, band interpolation and Boltzmann transport (34 atoms, 24 bands, 385 irreducible k-points): 18 s on 4 vCPUs (AMD EPYC).", "Together these used 3.2 vCPU-hours."]}}